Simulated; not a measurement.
{"film": "amorphous Ga–Zn oxide (Ga:Zn = 1:5)", "defect": "an oxygen vacancy", "series": "Oxygen vacancies in amorphous Ga–Zn oxide (Ga:Zn = 1:5), from site to site", "method": "Plane-wave PAW DFT in our DFT code, at the one k-point (¼, ¼, ¼) and at the film's own fixed lattice. r²SCAN found the structures, with the middle of a smooth cutoff at 330 eV in the searches and then at 540 eV. HSE06, DD-PBE0 and HISS are single points at those structures, at 510 eV. DD-PBE0 has 1/ε∞ = 0.288 of exact exchange, by the film's calculated ε∞, and HISS is a double range-separated hybrid. An even number of electrons was relaxed without spin, and then tested for a lower magnetic state in r²SCAN, but in the hybrids only at saddles with a narrow gap. \"HSE06, relaxed\" is no single point, but has each structure converged again in HSE06. At each charge DFT relaxed starting structures about the site, and for a full shell that stayed there a learned potential proposed more. The lowest form at the site was taken, which needn't be the lowest in the cell. Where hops were searched, it then settled, step by step, into any lower minimum that it reaches with its electrons kept, either over less than 0.2 eV or, if that minimum is no hop away, by a way no higher than its lowest hop. Values are for the settled form unless they say otherwise. A vacancy lies at that O site of the perfect film which is left over when all O are matched to those by the least movement, so it can move while trapped electrons stay on some of the same metals. An ionised one often settles at another site, and its main level then includes that move. Annealing, which wasn't done, would let an ionised one find lower sites and the glass close up further about it, and so raise its levels. A formation energy has the Fermi level at the conduction edge, counts O from ½O₂ and H from ½H₂ at rest, and has Kumagai and Oba's correction for a charge's images. A level (q/q′) is the Fermi level at which those charges tie. Levels are counted from the same method's conduction edge in the perfect cell, with its atoms at rest, so a negative one is in the gap and a positive one in the band. That edge is at Γ, from a 2×2×2 mesh. Electrons that spread over more than a quarter of the atoms are the band's, and give no value. Atoms' shares and charges, lengths and harmonic wavenumbers are r²SCAN's. A free energy adds the ideal gas and three modes for each atom that comes or goes, and no other change in the film's vibrations or edges. To see whether the glass itself had relaxed, each full shell's form was undone, with any missing O put back in the best of up to 25 holes. A form one hop away wasn't, and may include such a gain. It's the end of one of the lowest few hops, and others may end lower. In, Ga and Zn count as bonded to O within 2.65, 2.35 and 2.5 Å, and to H within 2.45, 2.2 and 2.25. A bond to O is broken or made if it passes that by 0.15 Å on both sides. Coordinates are in Å from the O, the vacant site, the H or the middle of two H.", "film's_making": "The film is modelled by 7 cubic, periodic and stoichiometric cells of 150 atoms, with no surface and no hydrogen of their own. A learned potential cooled each from a melt, at 30 K/ps from 1,900 to 700 K, at no pressure. Most compositions were cooled more slowly, but those like this one then tend to crystallise. 1 more of this film's cells was dropped for beginning to crystallise. r²SCAN relaxed the cells to zero pressure, though a cube keeps a shear stress of about 1 GPa, and aged them: it put a vacancy (neutral, and +2) or a proton at each O, or a hydride beside each metal atom, relaxed, undid that and relaxed again, and kept any form that was over 0.04 eV lower with no O–O or metal–metal bond. A wider search can still find lower ones. A sputtered or ALD film isn't made so, and its structure may differ.", "known_errors": "At 34 sites r²SCAN's search was repeated with twice the effort and another seed. Of their 60 forms, 49 kept their energy within 0.05 eV. Seven came out lower, by up to 0.4 eV (about 30% of r²SCAN's gap), and four higher, by up to 0.75. Forms in five compositions were relaxed again in cells eight times as large, in r²SCAN at the lower cutoff and with no new search. Some bare vacancies then gave their electrons to the band, and fell by 0.4 to 1.5 eV (30% of r²SCAN's gap or more), so the small cell can hold forms that a film wouldn't. They were all three neutral ones whose filled level lay within 0.3 eV of the conduction edge, three of 13 from there to 0.7, and seven of nine at +1 within 0.6, but none of 13 deeper forms. With electrons kept at the defect, 39 levels moved by 0.05 eV (root mean square; 4% of that gap), and 81 formation energies by 0.06, but 20 others, in which more than five atoms move over 0.5 Å, by 0.18 (15%). At the same structures, 16 r²SCAN levels differed in VASP by 0.04 eV, and 40 formation energies by 0.07 (root mean squares; 3 and 5% of the gap). From each method's conduction edge, 29 levels lay on average 0.57 eV higher in r²SCAN than in the RPA with G₀W₀'s edge, and 0.40 higher in HSE06 (19 and 14% of G₀W₀'s gap). DD-PBE0's and HISS's differed from the RPA's by 2 and 5% of it (root mean squares), though their gaps are 17% wider. Where the ionised vacancy barely stays at its site, how far it settles depends on the search. ", "lab_check": "We found no measured thermodynamic level or formation energy of this defect in an amorphous film, so those and their trends with composition are unchecked. In crystalline ZnO, each method makes the vacancy deep, with no stable +1 charge, as is observed. Its filled level's depth there was 32% (1.0 eV) less than its absorption peak's energy in HSE06, which misses our bar of 0.8 eV, and 9 to 11% less in DD-PBE0 and HISS. With no bar set, 53 neutral vacancies' filled levels in amorphous InGaZnO₄ were compared with the mean optical depths of states in two sorts of transistor, which were put down to vacancies only by comparison with DFT. On average HSE06's were 17 and 31% too shallow, DD-PBE0's 36 and 13% too deep, and HISS's within 15%. HSE06's gap of amorphous InGaZnO₄ is 21% under measured ones, and DD-PBE0's and HISS's are 8 to 9% over.", "cell": {"atoms": "Ga12 Zn60 O78", "side_Å": 12.24, "film's_density_g/cm³": 5.27}, "site": "cell 6, site 113 (GaZn3), an O that was chosen at random, apart from its cell's others", "that_O_in_the_perfect_film": {"its_metals_(and_how_many_O_each_has)": "Ga at 1.86 Å (4 O), Zn at 2.01 Å (4 O), Zn at 2.05 Å (4 O), Zn at 2.16 Å (4 O)", "Bader_charge_e": -1.32, "electron's_potential_energy_over_the_mean_at_O_eV": -0.16, "atoms_within_3.5_Å_xyz": "O 0.00 0.00 0.00; Ga -0.59 1.71 -0.43; Zn 0.85 -0.47 1.76; Zn -1.92 -0.67 -0.24; Zn 1.07 -1.70 -0.80; O 0.86 -2.36 0.98; O -2.39 1.22 -0.53; O 0.19 2.06 -2.03; O 2.34 -0.64 -1.85; Zn 1.27 0.70 -2.81; O -2.45 -1.47 1.42; O -0.36 -0.01 3.19; O -0.13 3.24 0.52; O 2.78 -0.66 1.63; Zn 3.30 -0.03 -0.14; Zn -0.90 -2.75 1.66; O -2.16 -1.85 -1.75"}, "cell's_gap_eV": {"r²SCAN": 1.38, "HSE06": 2.57, "DD-PBE0": 3.63, "HISS": 3.46, "HSE06, relaxed": 2.59}, "calculated_static_permittivity_in_the_correction": 11.1, "charges": [{"charge": "+2", "starting_structures": "21, of which 21 went to another place or bonding", "has_settled_at_another_O_site": {"its_metals_(and_how_many_O_each_has)": "Zn at 1.94 Å (4 O), Zn at 1.94 Å (4 O), Zn at 1.95 Å (4 O), Zn at 2.23 Å (5 O)", "Bader_charge_e": -1.27, "electron's_potential_energy_over_the_mean_at_O_eV": 0.54}, "from_the_chosen_site_Å": 3.29, "film's_change": {"furthest_move": "O by 3.30 Å", "move_over_0.5_Å": "3 O and 2 Zn", "bonds_broken": "4 Zn–O", "bonds_made": "1 Ga–O and 5 Zn–O"}, "atoms_within_3.5_Å_xyz": "Zn -2.06 0.49 0.19; O -1.65 -1.33 -0.39; Zn 0.62 1.00 -2.11; Zn 0.67 2.18 1.11; Zn -0.16 -2.53 0.15; O -1.24 2.10 1.01; O 0.62 2.43 -0.91; O 0.76 -1.97 1.88; O 1.07 -2.38 -1.37; Zn -1.63 -0.97 -2.32; O 2.20 1.34 1.89; O -2.78 0.69 -1.66; O 2.16 -0.09 -2.58; Zn 2.48 -1.00 2.09; Zn 2.79 -1.46 -1.29", "formation_energy_eV": {"r²SCAN": 2.46, "HSE06": 2.81, "DD-PBE0": 3.76, "HISS": 3.82, "HSE06, relaxed": 2.83}, "of_which_the_images'_correction_in_r²SCAN_eV": 0.5, "formation_energy_at_the_chosen_site,_before_it_settles_eV": {"r²SCAN": 3.8, "HSE06": 4.2, "DD-PBE0": 5.17, "HISS": 5.3, "HSE06, relaxed": 4.22}}, {"charge": "+1", "starting_structures": "4, of which 1 gave electrons to the conduction band", "trapped_electrons": {"of_the_highest_filled_level": "Ga with 3 O has 24% (and gains 0.44 e), Zn with 3 O has 16% (and gains 0.21 e)", "closest_of_those_metals": "Ga–Zn at 2.80 Å, against 3.41 in the perfect film"}, "film's_change": {"furthest_move": "O by 0.93 Å", "move_over_0.5_Å": "2 O and 3 Zn", "bonds_broken": "2 Zn–O", "bonds_made": "3 Zn–O"}, "trapped_electrons'_Kohn–Sham_level_eV": {"r²SCAN": -0.89, "HSE06": -1.64, "DD-PBE0": -2.62, "HISS": -2.3, "HSE06, relaxed": -1.54}, "formation_energy_eV": {"r²SCAN": 3.81, "HSE06": 3.97, "DD-PBE0": 4.49, "HISS": 4.73, "HSE06, relaxed": 3.98}, "of_which_the_images'_correction_in_r²SCAN_eV": 0.11}, {"charge": "0", "starting_structures": "39, of which 9 gave electrons to the conduction band", "trapped_electrons": {"of_the_highest_filled_level": "Ga with 3 O has 21% (and gains 0.68 e), Zn with 3 O has 19% (and gains 0.42 e)", "closest_of_those_metals": "Ga–Zn at 2.44 Å, against 3.41 in the perfect film"}, "film's_change": {"furthest_move": "Zn by 0.80 Å", "move_over_0.5_Å": "3 Zn, 2 O and 1 Ga", "bonds_broken": "2 Zn–O", "bonds_made": "3 Zn–O"}, "atoms_within_3.5_Å_xyz": "Ga -0.28 1.52 -0.02; Zn 0.81 -0.17 1.35; O 0.77 -2.12 0.84; O -2.12 1.17 0.08; O 0.16 1.89 -1.81; Zn -2.62 -0.52 -0.56; Zn 1.63 -2.13 -0.87; O -0.33 0.04 3.07; Zn 1.30 0.69 -2.75; O 2.42 -0.66 -1.88; Zn -0.98 -2.60 1.48; O -2.62 -1.46 1.22; O 2.77 -0.65 1.57; Zn 3.33 0.06 -0.18; O -2.16 -1.88 -1.80; O -0.06 3.36 0.57", "trapped_electrons'_Kohn–Sham_level_eV": {"r²SCAN": -0.61, "HSE06": -1.28, "DD-PBE0": -2.22, "HISS": -1.81, "HSE06, relaxed": -1.32}, "formation_energy_eV": {"r²SCAN": 3.45, "HSE06": 3.3, "DD-PBE0": 3.38, "HISS": 3.72, "HSE06, relaxed": 3.3}}], "level_(+2/0)_from_the_conduction_edge_eV": {"r²SCAN": 0.5, "HSE06": 0.25, "DD-PBE0": -0.19, "HISS": -0.05, "HSE06, relaxed": 0.23}, "stable_charge_at_the_conduction_edge,_before_any_hop": {"r²SCAN": "+2", "HSE06": "+2", "DD-PBE0": "0", "HISS": "0", "HSE06, relaxed": "+2"}, "those_methods_agree_on_it": false, "levels_with_every_charge_at_the_chosen_site_eV": {"(+2/0)": {"r²SCAN": -0.17, "HSE06": -0.45, "DD-PBE0": -0.89, "HISS": -0.79, "HSE06, relaxed": -0.46}, "(+2/+1)": {"r²SCAN": 0.01, "HSE06": -0.23, "DD-PBE0": -0.67, "HISS": -0.57, "HSE06, relaxed": -0.24}, "(+1/0)": {"r²SCAN": -0.36, "HSE06": -0.67, "DD-PBE0": -1.11, "HISS": -1.01, "HSE06, relaxed": -0.68}}, "correlation_energy_U_there,_the_second_electron's_level_less_the_first's_eV": {"r²SCAN": -0.37, "HSE06": -0.44, "DD-PBE0": -0.44, "HISS": -0.45, "HSE06, relaxed": -0.44}, "note_on_the_runs": "A run of rough relaxations has up to four, with the time of all and the steps of the longest.", "run_times": ["rough r²SCAN relaxations of a search, in our DFT code, 43 runs (149 to 150 atoms): 62 to 2,533 s each on 4 vCPUs (AMD EPYC, Intel Xeon).", "relaxations with a learned potential, and not DFT (149 atoms): 6 s on one shared H100.", "r²SCAN relaxation and single point, in our DFT code, 6 runs (149 to 150 atoms): 147 to 641 s each on 8 vCPUs (AMD EPYC, Intel Xeon).", "single points in HSE06, DD-PBE0, HISS, with the search for lower states, in our DFT code, 5 runs (149 to 150 atoms): 36 to 145 s each on one H100.", "HSE06 relaxation and single point, in our DFT code, 5 runs (149 to 150 atoms): 18 to 51 s each on one H100.", "the molecule O₂ in each method, in our DFT code (2 atoms): 270 s on 8 vCPUs (AMD EPYC).", "r²SCAN force constants by finite differences, in our DFT code (150 atoms): 472 s on 8 vCPUs (Intel Xeon).", "single points in r²SCAN, HSE06, DD-PBE0, HISS, with the search for lower states, in our DFT code (150 atoms): 99 s on one H100.", "single points in HSE06, with the search for lower states, in our DFT code (150 atoms): 33 s on one H100."]}